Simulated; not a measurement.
{"formula": "HfTa2Ru", "space_group": "Immm", "property": "plasma frequency and Fermi velocity", "method": {"name": "r²SCAN", "program": "The DFT code and BoltzTraP2 26.3.1", "known_error": "In our tests on 28 metals, its plasma frequencies missed the measured ones by 13% in the median and were mostly too high, most of all in the magnets Fe and FeSn, at 1.7 and 2.6 times the measured."}, "notes": ["BoltzTraP2 interpolated the bands from 454 irreducible k-points. The sums over the Fermi surface are at 300 K, without spin–orbit coupling. The plasma frequency is Drude's, unscreened. All electrons are taken to have one mean free path λ, which isn't calculated. Correlations that make electrons heavier are left out."], "values": {"plasma_frequency_eV": 5.37, "rms_fermi_velocity_1e5_m_per_s": 6.54, "resistivity_times_mean_free_path_1e-16_ohm_m2": 11.6, "lowest_plasma_frequency_eV": 3.89, "highest_plasma_frequency_eV": 6.06, "resistivity_times_mean_free_path_along_best_axis_1e-16_ohm_m2": 9.29, "resistivity_times_mean_free_path_along_worst_axis_1e-16_ohm_m2": 22.0}, "structure": {"cell": {"a": 3.235, "b": 4.509, "c": 9.599}, "sites": [["Hf", "2a", 0, 0, 0], ["Ta", "4j", 0.5, 0, 0.2619], ["Ru", "2c", 0.5, 0.5, 0]], "relaxed_in": "r²SCAN", "starting_structure": "a calculated one from the Alexandria database"}, "ground_state": {"method": "r²SCAN", "program": "dft", "energy_above_hull_meV_per_atom": 74, "magnetic_order": "none"}, "notes_on_the_results": {"notes": ["The plasma frequency is 6.06 eV along b, 5.88 along a and 3.89 along c, with a root mean square of 5.37. On their own k-mesh, these sums have 0.45 states per eV and atom at the Fermi level.", "The resistivity times λ is 9.29 × 10⁻¹⁶ Ω m² along a, 9.40 along b and 22.0 along c, with a harmonic mean of 11.6."]}, "run_times": {"this_property": ["r²SCAN single point with band energies, 3 runs (4 atoms, 576 k-points): from 14 s (bands at 320 k-points) to 25 s (bands at 454 k-points) on 4 vCPUs (Intel Xeon), summing to 61 s.", "BoltzTraP2, band interpolation and Boltzmann transport, 2 runs (4 atoms, 3 bands): 8 s (188 irreducible k-points) and 9 s (454 irreducible k-points) on 4 vCPUs (AMD EPYC).", "Together these used 5.2 vCPU-minutes."]}}